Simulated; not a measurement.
{"formula": "LiSbF4", "space_group": "P2_13", "property": "surface energy and band edges", "of": {"face": "(2 1 0)", "termination": "F (out of SbF2), with Sb at 0.35 Å, F at 0.80 Å, SbF (out of SbF2) at 1.24 Å and Li at 1.43 Å beneath it as cut"}, "method": {"name": "r²SCAN on a slab, with HSE06 for the band edges that are marked so", "program": "dft", "known_error": "In our tests on ten faces, ionisation energies were on average 0.4 eV off in HSE06 and 0.8 in r²SCAN, and up to 1.1 and 1.7 too low (MgO), and seven faces' affinities 0.3 and 0.4 eV off on average, and up to 0.9 and 1.2; the surface energy is untested."}, "notes": ["The band edges are the crystal's own, and leave out the face's states in the gap.", "The cut isn't flat, but goes round some atoms.", "The slab is bare and stoichiometric. A learned potential (PET-OMat) chose its cut and starting positions, from which r²SCAN relaxed it, with its middle held. A reconstruction may have been missed.", "The values leave out spin–orbit coupling.", "The remaining notes are on the crystal's structure and ground state.", "The gap of a halide in r²SCAN is typically 25 to 35% too narrow, by our tests."], "caution": "Some of these results are doubtful; see the notes after them.", "values": {"surface_energy_J_per_m2": 0.33, "ionisation_energy_eV": 7.64, "electron_affinity_eV": 1.84, "ionisation_energy_hse06_eV": 8.23, "electron_affinity_hse06_eV": 1.55, "gap_at_face_eV": 4.93, "filled_surface_states_above_valence_top_eV": 0.51, "empty_surface_states_below_conduction_bottom_eV": 0.36, "tensile_surface_stress_averaged_over_directions_N_per_m": 0.4, "outer_atoms_move_out_from_slab_middle_A": {"F": -0.09}}, "structure": {"cell": {"a": 6.845}, "sites": [["Li", "4a", 0.0837, 0.0837, 0.0837], ["Sb", "4a", 0.3999, 0.3999, 0.3999], ["F", "4a", 0.928, 0.928, 0.928], ["F", "12b", 0.039, 0.6252, 0.1806]], "relaxed_in": "r²SCAN", "starting_structure": "a calculated one from the Materials Project", "slab": {"atoms": 144, "thickness_A": 18.4, "surface_cell": {"a": 6.85, "b": 15.31, "gamma": 90.0}}}, "ground_state": {"method": "r²SCAN", "program": "dft", "energy_above_hull_meV_per_atom": 0, "magnetic_order": "none"}, "notes_on_the_results": {"notes": ["Relaxing moves F atoms by up to 1.1 Å, so the values are of a face that has rearranged, and may no longer end as it was cut.", "The cut breaks 1.9 Li–F (1.84 Å) and 1.9 Sb–F (1.97 Å) bonds per nm², besides 7.6 Sb–F (2.54 Å) contacts, for the two new faces together.", "Another cut of this face gives 0.38 J/m².", "The remaining notes are on the crystal's structure and ground state.", "Learned potentials relaxed some other structures of this formula and put them higher, and DFT didn't calculate them, so one may still be lower."]}, "run_times": {"this_property": ["The learned potential PET-OMat, first guess at the structure, which DFT may not use (24 atoms): 10 s on 4 vCPUs (AMD EPYC).", "The learned potential PET-OMat, screening and relaxations of candidate slabs, 4 runs: from 2.4 min (at most 128 atoms, 1 face) to 9.1 min (at most 128 atoms, 8 faces) on 16 vCPUs, summing to 21 min.", "r²SCAN relaxation in a fixed cell, 10 runs (cell with vacuum): from 38 s (72 atoms, 6 k-points, 10 steps) to 3.5 min (144 atoms, 6 k-points, 9 steps) on 16 vCPUs, summing to 14 min.", "r²SCAN single point, 14 runs (cell with vacuum): from 15 s (72 atoms, 9 k-points) to 97 s (144 atoms, 6 k-points) on 16 vCPUs, summing to 9.3 min.", "r²SCAN single point, 4 runs: from 24 s (24 atoms, 36 k-points) to 34 s (48 atoms, 4 k-points, cell with vacuum) on 4 vCPUs (Intel Xeon), summing to 2.0 min.", "r²SCAN single point with band energies, 5 runs (cell with vacuum): from 55 s (72 atoms, 9 k-points, bands at 16 k-points) to 3.5 min (144 atoms, 6 k-points, bands at 14 k-points) on 16 vCPUs, summing to 10 min.", "r²SCAN single point with band energies (24 atoms, 3×3×3 k-mesh, bands at 1 k-point): 11 s on 4 vCPUs (Intel Xeon).", "HSE06 single point with band energies (24 atoms, 3×3×3 k-mesh, bands at 3 k-points): 43 s on 16 vCPUs (AMD EPYC).", "HSE06 single point, 5 runs (cell with vacuum): from 49 s (48 atoms, 4 k-points) to 1.9 min (96 atoms, 2 k-points) on 16 vCPUs (Intel Xeon), summing to 7.6 min.", "Together these used 17 vCPU-hours.", "These runs were for 5 cuts of its faces together."]}}